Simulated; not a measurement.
{"formula": "MnZn2", "space_group": "I4/mmm", "property": "Bader charges", "method": {"name": "r²SCAN, with Bader's analysis of the density", "program": "our DFT code", "known_error": "In our tests on over 100 crystals, our DFT code's and VASP's mean charges of an element differed by 0.01 e in the median, and by about 0.3 e at most, in perchlorates, where our DFT code's match a calculation with all the electrons."}, "notes": ["A Bader charge is not an oxidation state: in a salt it's usually smaller, and in an alloy it also counts how the atoms share the space.", "Our own script averages the atoms' charges, and gives any maximum of the density on a bond between two like atoms of a non-metal or metalloid to those atoms.", "Electrons between the atoms, as in an electride, count as an atom's unless the density has a maximum there.", "The remaining notes are on the crystal's structure and ground state.", "r²SCAN can give a metal moments that are too large, or that the real one lacks, and can choose the wrong order.", "r²SCAN's large moments on Mn made several metals' volumes over 5% too large in our tests."], "caution": "The crystal's structure or ground state is in some doubt; see the notes after the results.", "values": {"mean_charges_e": {"Mn": 0.41, "Zn": -0.21}, "mean_basin_volumes_Å3": {"Mn": 13.2, "Zn": 14.7}}, "structure": {"cell": {"a": 2.78, "c": 11.033}, "sites": [["Mn", "2a", 0, 0, 0], ["Zn", "4e", 0, 0, 0.3318]], "relaxed_in": "r²SCAN", "starting_structure": "a calculated one from the Alexandria database"}, "ground_state": {"method": "r²SCAN", "program": "our DFT code", "energy_above_hull_meV_per_atom": 27, "magnetic_order": "ferromagnetic", "kind_of_order_is_decided_in_this_method": false}, "notes_on_the_results": {"notes": ["The remaining notes are on the crystal's structure and ground state.", "Another structure of this formula, one built by analogy with a form of MnBe₂, in space group P6_3/mmc, lies 27 meV per atom below the crystal.", "The magnetic order is undecided, since the lowest states are too close to rank with confidence."]}, "run_times": {"this_property": ["Our DFT code, r²SCAN single point with Bader charges (3 atoms, 6,272 k-points, spin-polarised): 94 s on 4 vCPUs (Intel Xeon)."]}}